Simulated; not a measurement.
{"formula": "KAgHfTe2Se", "space_group": "P2_1/m", "property": "point defect", "of": {"defect": "Nb on Hf's site"}, "method": {"name": "HSE06 supercell at one k-point, with the atoms held where r²SCAN+rVV10 left them after a search in PBEsol, and corrected for its size", "program": "VASP 6.6.1, with our DFT code for the band gap and the permittivities, our DFT code for the step to the valence-band top, and pydefect 0.10.1 for the correction", "known_error": "Twenty donors' levels were 0.13 eV from measured ones on average, but the eight deeper than 0.1 eV were 0.3 off and the worst 1.2. Any check of this hybrid's levels against measurement, here or in the notes, used r²SCAN's step from the supercell's highest filled level to the valence-band top. None was repeated with the hybrid's own step, which is used here. That step is calculated in our DFT code, and is taken to be the same in VASP."}, "notes": ["Where Nb has a partly filled d or f shell, its levels are less sure, since its structures and spins come from semilocal functionals, and a hybrid too can misplace such a shell.", "Each charge's spin was chosen at a k-point that splits degenerate levels, and in PBEsol unless another came close there, so a higher one may be the true one. Only the nearest neighbours are listed, so longer bonds may be left out.", "The remaining notes are on the crystal's structure and ground state.", "r²SCAN+rVV10 puts Cu's and Ag's filled d levels too high, so such a compound's gap is typically 0.6 to 1.1 eV too narrow, and can close."], "caution": "Some of these results are doubtful; see the notes after them.", "values": {"host_band_gap_eV": 0.62, "stable_charges": [0, -1], "transition_levels": [{"charges": "0/-1", "above_valence_band_eV": 0.5, "below_conduction_band_eV": 0.12}]}, "structure": {"cell": {"a": 8.557, "b": 4.096, "c": 10.297, "beta": 109.94}, "sites": [["K", "2e", 0.2404, 0.25, 0.2254], ["Ag", "2e", 0.4261, 0.25, 0.8989], ["Hf", "2e", 0.8219, 0.25, 0.3454], ["Te", "2e", 0.4067, 0.25, 0.6268], ["Te", "2e", 0.7803, 0.25, 0.0597], ["Se", "2e", 0.9594, 0.25, 0.627]], "relaxed_in": "r²SCAN+rVV10", "starting_structure": "a calculated one from the Open Quantum Materials Database"}, "ground_state": {"method": "r²SCAN+rVV10", "program": "our DFT code", "energy_above_hull_meV_per_atom": 0, "magnetic_order": "none"}, "notes_on_the_results": {"notes": ["Charges from +1 to −3 were calculated, in a supercell of 48 atoms whose images lie 10.9 Å apart. There, at one mean-value k-point, away from Γ, VASP relaxed 20 defect structures with PBEsol, and then, with r²SCAN+rVV10, the best at each charge that the defect held. A relaxation stops, often at its first step in the second functional, once it is predicted to gain under 4 meV more in the first or 8 meV in the second, and that gain is counted. One that runs out of steps may have up to 50 meV left. The size correction (after Kumagai and Oba) uses a static permittivity of 9 to 25 by axis, from our DFT code's perturbation theory with r²SCAN. That functional gives this crystal a direct gap of only 0.35 eV, so the permittivity is a rough one, from a coarse k-mesh that avoids the points of high symmetry.", "VASP then ran HSE06 on four of the defect's structures and on the perfect cell, with the atoms held. Those are the states that were stable in r²SCAN or might become so, with any other spin that lay lowest in PBEsol but that neither of the two could hold, and the hybrid hasn't tested any other charge. The valence-band top is the perfect cell's highest level, moved by HSE06's own step from its k-point to the true top, and the gap of 0.6 eV is HSE06's by our DFT code. These values leave out spin–orbit coupling, which narrows the ground state's gap by 0.04 eV. The step from the perfect cell's highest filled level to the valence-band top is 0.55 eV, by two HSE06 runs in our DFT code on r²SCAN+rVV10's structures: the perfect supercell at its one k-point, and the crystal's own cell on a k-mesh. Having only one k-point shifts that level, usually downwards through the exact exchange, and counting the step from it cancels that error.", "As the Fermi level rises through the gap, the defect's charge goes from 0 to −1. (0/−1) lies 0.50 eV above the valence-band top and 0.12 eV below the conduction-band bottom. No positive state was found to be stable in the gap (though the crossing (+1/0) lies only 0.32 eV inside the valence band).", "Counting from the valence-band top, the study from r²SCAN+rVV10's energies, in the same gap, has (0/−1) at 0.54 eV.", "At a charge of 0, with one unpaired electron and 84% of the atoms' spin on one Nb, it has 3 Te at 2.75 to 2.88 Å, 3 Se at 2.76 to 2.78 Å and 2 Ag at 3.28 Å, where Hf had 3 Se at 2.73 Å, 3 Te at 2.84 to 2.91 Å and 2 Ag at 3.37 Å. At a charge of −1, with two unpaired electrons and 91% of the atoms' spin on one Nb, it has 3 Se at 2.74 to 2.81 Å, 3 Te at 2.88 to 2.95 Å and 1 Ag at 3.31 Å, where Hf had 3 Se at 2.73 Å, 3 Te at 2.84 to 2.91 Å and 1 Ag at 3.37 Å."]}, "run_times": {"this_property": ["Our DFT code, r²SCAN single point, 2 runs (12 atoms): 18 s (32 k-points) and 43 s (120 k-points) on 4 vCPUs (Intel Xeon).", "Our DFT code, r²SCAN single point with band energies, 2 runs (12 atoms, 72 k-points): 15 s (bands at 120 k-points) and 21 s (bands at 37 k-points) on 16 vCPUs.", "Our DFT code, r²SCAN single point with band energies (12 atoms, 70 k-points, bands at 4 k-points): 27 s on 4 vCPUs (Intel Xeon).", "Our DFT code, HSE06 single point with band energies, 2 runs (12 atoms, 48 k-points): 6.0 min (bands at 3 k-points) and 6.5 min (bands at 5 k-points) on 16 vCPUs (Intel Xeon).", "Our DFT code, HSE06 single point (12 atoms, 48 k-points): 2.9 min on 16 vCPUs (Intel Xeon).", "Our DFT code, r²SCAN DFPT permittivity and Born charges with their ground state (12 atoms, 30 k-points): 5.8 min on 16 vCPUs (Intel Xeon).", "Our DFT code, r²SCAN DFPT Γ-point phonons with their ground state (12 atoms, 30 k-points): 23 min on 16 vCPUs (Intel Xeon).", "pydefect, finite-size charge corrections, 26 runs: 2 to 4 s each on 4 vCPUs, summing to 67 s.", "Our DFT code, HSE06 single point of the perfect supercell for the step to the valence-band top (48 atoms, 1 k-point): 35 s on 16 vCPUs (Intel Xeon).", "Our DFT code, HSE06 single point with band edges for the step to the valence-band top (12 atoms, 54 k-points): 37 s on 16 vCPUs (Intel Xeon).", "Its runs, timed or not, include those on the perfect crystal, and the semilocal search for the defect's structures."]}}